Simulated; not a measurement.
{"formula": "TiFeSi2", "space_group": "Immm", "property": "magnetic ground state among collinear orders", "method": {"name": "r²SCAN", "program": "dft", "known_error": "On metals of V to Ni other than oxides and halides in our tests, it told rightly whether a magnet has a net moment or is an antiferromagnet in 82 of 96, made strong magnets' net moments 14% too large on average, and gave moments to 13 of 22 that have no magnetic order. Its competing phases and elements may have used any of our builds. Put on one zero, their energies agreed within 0.13 meV per atom in nine of ten, but about one magnetic run in fifty ended in another state."}, "notes": ["The moments are spins alone, and a site's is that within a sphere whose radius is about 0.4 of its atom's shortest bond.", "A label such as Ti2 counts that element's sites, in the structure's order.", "Plain r²SCAN's moments in the antiferromagnetic metals that we tested were about right where the measured ones are large, but 1 to 2 μB too high where those are about 2 μB or less. Plain r²SCAN also gives moments, small or large, to many metals that have no magnetic order."], "caution": "Some of these results are doubtful; see the notes after them.", "structure": {"cell": {"a": 4.899, "b": 7.632, "c": 16.369}, "sites": [["Ti", "4i", 0, 0, 0.1418], ["Ti", "8l", 0, 0.2658, 0.4067], ["Fe", "4g", 0, 0.2517, 0], ["Fe", "8k", 0.25, 0.25, 0.25], ["Si", "4e", 0.2579, 0, 0], ["Si", "4f", 0.2601, 0.5, 0], ["Si", "4i", 0, 0, 0.3034], ["Si", "4j", 0.5, 0, 0.2071], ["Si", "8l", 0, 0.3467, 0.1342]], "relaxed_in": "r²SCAN", "starting_structure": "a calculated one from the Alexandria database"}, "values": {"magnetic_order": "antiferromagnetic", "kind_of_order_is_decided_in_this_method": true, "net_moment_μB_per_formula_unit": 0.0, "site_moments_μB": {"Ti2": [0.23, -0.23], "Fe1": [0.54, -0.54], "Fe2": [1.63, -1.63]}, "list_of_orders": [{"order": "the ground state's order (spins opposed in none of the Fe2–Fe2 pairs at 2.45 Å, all of the Fe1–Fe1 pairs at 3.79 Å, all of the Fe2–Fe2 pairs at 3.82 Å and none of the Fe1–Fe2 pairs at 4.27 Å)", "energy_meV_per_magnetic_atom": -12.3}, {"order": "spins opposed in none of the Fe2–Fe2 pairs at 2.45 Å, none of the Fe1–Fe1 pairs at 3.79 Å, all of the Fe2–Fe2 pairs at 3.82 Å and half of the Fe1–Fe2 pairs at 4.27 Å", "energy_meV_per_magnetic_atom": -3.8}, {"order": "parallel spins", "energy_meV_per_magnetic_atom": 0}, {"order": "spins opposed in all of the Fe2–Fe2 pairs at 2.45 Å and all at 3.82 Å (1.5 μB on only 2/3 of the Fe)", "energy_meV_per_magnetic_atom": 94}]}, "ground_state": {"method": "r²SCAN", "program": "dft", "energy_above_hull_meV_per_atom": 0}, "notes_on_the_results": {"notes": ["By their coarse meshes of k-points, the list's energies can be several meV off.", "Spins are parallel out to 2.45 Å, and opposed in all of the Fe1–Fe1 pairs at 3.79 Å and in all of the Fe2–Fe2 pairs at 3.82 Å. The spins form alternating (010) layers, 3.8 Å apart.", "This is the lowest state found from 26 collinear starts. The list's distances and energies, per Fe, are from rougher runs with fewer k-points, on the structure relaxed from parallel spins. With the two compared states relaxed and with the full k-points, this state lies 14.1 meV per Fe below parallel spins. The list leaves out further states, from +1.0 up."]}}